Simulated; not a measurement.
{"formula": "VPd3Pt2", "space_group": "Cmmm", "property": "optical response and colour of a metal", "method": {"name": "r²SCAN", "program": "dft", "known_error": "In our tests on 21 metals, its reflectance near 633 nm missed the measured one by 4 percentage points in the median, but by 19 to 28 in copper, TiN and AuAl₂, and in an earlier test by 38 in VN."}, "notes": ["The spectrum is that of independent particles, without local fields or spin–orbit coupling. The free electrons' damping isn't calculated, but taken as 0.1 eV. The transitions between bands are smeared by 0.1 eV, and their lifetimes, which would smooth peaks and dips, are left out.", "A reflectance is a flat surface's at normal incidence, and the colour is that of its mirror reflection in daylight. They and ε are means over polarisations. The film is free-standing and has that mean ε, and the sunlight is AM1.5G. The sphere is far smaller than the wavelength, and a value for a range is a mean over photon energy.", "These are the figures of the magnetic order that is given, and can change much with that order. The plasma energy and colour can be far off if the moments are false.", "The lowest plasmon is taken as the first energy at which ε₁ rises through zero with an ε₂ under 2, or under 5 if that zero is sharp.", "The remaining notes are on the crystal's structure and ground state.", "r²SCAN can give a metal moments that are too large, or that the real one lacks, and can choose the wrong order."], "values": {"unscreened_plasma_energy_of_free_electrons_eV": 4.57, "least_unscreened_plasma_energy_over_polarisations_eV": 3.61, "polarisation_of_plasmon_and_onset": "along c", "lowest_plasmon_eV": null, "interband_onset_eV": null, "reflectance_percent": {"450 nm": 68, "550 nm": 68, "633 nm": 68, "650 nm": 68}, "permittivity_at_633_nm": {"ε1": -10, "ε2": 35}, "interband_ε2": {"0.5 eV": 95, "0.75 eV": 82, "1 eV": 62, "1.25 eV": 50, "1.5 eV": 40, "2 eV": 34, "3 eV": 16, "5 eV": 5.2}, "plasmonic_quality_−ε1/ε2_at_633_nm": 0.3, "colour_CIELAB": {"L*": 86, "a*": 0, "b*": 0, "C*": 0}, "sunlight_absorbed_by_an_opaque_piece_percent": 30, "daylight_through_a_10_nm_film_percent": 13, "width_of_hyperbolic_range_eV": 0.0, "absorption_of_a_small_sphere_in_water_um2_per_um3": {"400 to 700 nm": 10, "700 to 1350 nm": 3.0}, "mean_interband_ε2_from_800_to_2500_nm": 63}, "structure": {"cell": {"a": 3.848, "b": 11.725, "c": 3.926}, "sites": [["V", "2a", 0, 0, 0], ["Pd", "2c", 0.5, 0, 0.5], ["Pd", "4j", 0, 0.1653, 0.5], ["Pt", "4i", 0, 0.3415, 0]], "relaxed_in": "r²SCAN", "starting_structure": "a calculated one from the Alexandria database"}, "ground_state": {"method": "r²SCAN", "program": "dft", "energy_above_hull_meV_per_atom": 27, "magnetic_order": "ferromagnetic"}, "notes_on_the_results": {"notes": ["The free electrons' plasma energy is 4.57 eV (4.7 along a, 3.6 along b and 5.2 along c). The plasmon is given for light polarised along c, where the crystal conducts best. That polarisation's ε₁ first rises through zero at 8.40 eV, but with an ε₂ of 2.2 that is too damped to count as a plasmon. With such a loss a zero counts only if its width is under a fifth of its energy, and this one's width is 3.17 eV. That polarisation has no plasmon up to 24 eV.", "For light polarised along c, the ε₂ of the transitions between bands is already over 1 at 0.3 eV, the lowest energy that is looked at, so no onset is given.", "At 633 nm, depending on the polarisation, it reflects 69% along a, 68% along b and 66% along c, a contrast of 3 points.", "The absorption of a small sphere of it in water has no strong, clear peak between 0.5 and 5 eV, but rises to 102 μm² per μm³ by 5 eV. The sphere's plasmon needs ε₁ near −3.5 and a small ε₂.", "From 0.59 eV to 0.83 eV, ε₁ is negative for one polarisation and positive for another, and that is the widest of several such stretches. But to count as hyperbolic it has to be larger in size than ε₂ in both, and no such range is 0.05 eV wide. Within that stretch it comes nearest at 0.71 eV, where ε is −14 + 69i along a, 6.2 + 82i along b and −49 + 113i along c."]}, "run_times": {"this_property": ["r²SCAN single point with independent-particle optics (6 atoms, 972 k-points, 112 bands, k·p interpolation between the k-points, spin-polarised): 4.2 min on 4 vCPUs (AMD EPYC)."]}}